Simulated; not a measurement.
{"property": "how strain changes a point defect's energies", "host": "hcp Ti", "formula": "Ti", "defect": "Mg on a site of Ti", "symbol": "Mg_Ti", "method": "Plane-wave PAW DFT, in a supercell of 96 sites with 6×6×4 k-points, Methfessel–Paxton smearing of 0.2 eV and the defect's own symmetry, at 0 K and without vibrations, dispersion or spin–orbit coupling. It started on that site and was rattled and relaxed, and no other site was searched. PBEsol relaxed the atoms to 0.005 eV/Å without strain, and to 0.01 at each strain of the series. r²SCAN and RPBE each moved the atoms again, without strain. Each method has its own lattice and elastic constants, and its cutoff's middle is 390 eV in PBEsol, 450 eV in r²SCAN and 390 eV in RPBE. Each relaxed cell was searched for lower electronic states of that symmetry. A strained one starts from the unstrained structure and magnetic order, so another form may come lower under strain. Dipoles come from the stress less the perfect supercell's, averaged over the defect's own symmetry.", "known_error": "On about 4×4×4 k-points the main method (PBEsol, or RPBE in Fe, Co and Ni) missed 63 measured volumes of solutes and vacancies in elemental metals by just over 25% of their mean size on average, with every clear sign right, which narrowly fails a mark that was set beforehand. It was worst in iron and for both vacancies that were checked, whose contractions came out about twice the measured ones. No compound was checked. The series' departures from straight lines depend on the k-mesh, and are unsure.", "definitions": "Strain and stress are positive in tension. The conventional cell's a lies along x and its b in the plane of x and y, and tensors are listed as xx, yy, zz, yz, xz and xy. The elastic dipole is minus the formation energy's slope in the strain, with the atoms' chemical potentials fixed. The relaxation volume is that energy's slope in the pressure, where 1 Å³ is 6.24 meV/GPa. It's the crystal's change of volume at a fixed number of sites. An atom's listed neighbours are only its nearest, and may leave out bonds that are over about a tenth longer. Under biaxial strain the crystal is a film on the named plane with a free face, and under uniaxial stress a bar along the named direction with free sides, both by linear elasticity.", "notes": ["In this host the slopes under biaxial strain or uniaxial stress may depend on the k-mesh. In three of eight repeats on a finer k-mesh in non-cubic metals, a single defect's slope under biaxial strain or uniaxial stress moved by 12 to 17%, while its volume held."], "host_crystal": {"space_group": "P6_3/mmc", "a_b_c_Å": {"PBEsol": [2.901, 2.901, 4.589], "r²SCAN": [2.935, 2.935, 4.637], "RPBE": [2.967, 2.967, 4.695]}, "volume_per_atom_Å3": {"PBEsol": 16.72, "r²SCAN": 17.3, "RPBE": 17.89}, "bulk_modulus_GPa": {"PBEsol": 120, "r²SCAN": 118, "RPBE": 106}, "elastic_constants_in_PBEsol_GPa": {"C11": 178, "C12": 95, "C13": 82, "C33": 201, "C44": 41, "C66": 41}}, "structure_in_PBEsol": {"point_group_within_0.04_Å": "-6m2", "in_words": "One Mg has 12 Ti at 2.88 to 2.92 Å, and lies on a site of Ti, which in the perfect crystal has 12 neighbours at a mean 2.87 Å.", "nearest_atoms_Å": ["Mg 0.00 0.00 0.00", "Ti 1.48 -0.86 2.32", "Ti 1.48 -0.86 -2.32", "Ti 0.00 1.71 2.32", "Ti -1.48 -0.86 2.32", "Ti 0.00 1.71 -2.32", "Ti -1.48 -0.86 -2.32", "Ti -1.48 2.52 0.00", "Ti -2.92 0.02 0.00", "Ti 1.44 -2.54 0.00", "Ti 2.92 0.02 0.00", "Ti -1.44 -2.54 0.00", "Ti 1.48 2.52 0.00"]}, "elastic_dipole_eV": {"PBEsol": [1.8, 1.8, 2.7, 0.0, 0.0, 0.0], "r²SCAN": [1.6, 1.6, 2.7, 0.0, 0.0, 0.0], "RPBE": [1.6, 1.6, 2.7, 0.0, 0.0, 0.0]}, "relaxation_volume_Å3": {"PBEsol": 2.8, "r²SCAN": 2.7, "RPBE": 2.9}, "slopes_of_the_formation_energy": {"meV_per_%_of_biaxial_strain": {"(0 0 1)": {"PBEsol": -13, "r²SCAN": -11, "RPBE": -12}}, "meV_per_%_of_strain_under_uniaxial_stress": {"[1 0 0]": {"PBEsol": -4, "r²SCAN": -3, "RPBE": -4}}}, "agreement_of_the_methods": "Each of the defect's volumes and slopes has 3 methods. Of the 2 that aren't close to zero, they agree on every sign, and their range is a median 14% of the largest size.", "series_in_PBEsol": {"hydrostatic_pressure": {"volume_change_%": [-1.5, 0.0, 1.5], "pressure_GPa": [1.85, 0.0, -1.74], "defect": {"change_in_formation_energy_meV": [30, 0, -32], "mean_distance_from_Mg_to_its_12_nearest_Ti_Å": [2.885, 2.902, 2.919]}}, "biaxial_strain_on_(0 0 1)": {"strain_%": [-2.0, -1.0, 0.0, 1.0, 2.0], "stress_GPa": [-4.26, -2.1, 0.0, 2.02, 3.93], "volume_change_per_unit_strain": 1.18, "defect": {"change_in_formation_energy_meV": [30, 14, 0, -13, -27], "mean_distance_from_Mg_to_its_12_nearest_Ti_Å": [2.879, 2.89, 2.902, 2.913, 2.925]}}, "uniaxial_stress_along_[1 0 0]": {"strain_%": [-1.0, 0.0, 1.0], "stress_GPa": [-1.24, 0.0, 1.11], "volume_change_per_unit_strain": 0.34, "defect": {"change_in_formation_energy_meV": [6, 0, -1], "mean_distance_from_Mg_to_its_12_nearest_Ti_Å": [2.899, 2.902, 2.906]}}}, "run_times": ["PBEsol relaxation, in the DFT code (96 atoms): 31 s on 32 vCPUs (AMD EPYC).", "PBEsol relaxation and search for lower states of the perfect supercell, in the DFT code (96 atoms): 93 s on 32 vCPUs (AMD EPYC).", "PBEsol relaxation and search for lower states, in the DFT code (96 atoms): 211 s on 32 vCPUs (AMD EPYC).", "PBEsol relaxations and searches for lower states under strain of the perfect supercell, in the DFT code, 3 runs (96 atoms): 123 to 207 s each on 32 vCPUs (AMD EPYC).", "PBEsol relaxations and searches for lower states under strain, in the DFT code, 3 runs (96 atoms): 365 to 1,125 s each on 32 vCPUs (AMD EPYC, Intel Xeon).", "r²SCAN relaxation and search for lower states of the perfect supercell, in the DFT code (96 atoms): 90 s on 32 vCPUs (AMD EPYC).", "r²SCAN relaxation and search for lower states, in the DFT code (96 atoms): 759 s on 32 vCPUs (Intel Xeon).", "RPBE relaxation and search for lower states of the perfect supercell, in the DFT code (96 atoms): 54 s on 32 vCPUs (AMD EPYC).", "RPBE relaxation and search for lower states, in the DFT code (96 atoms): 279 s on 32 vCPUs (AMD EPYC)."]}